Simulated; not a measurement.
{"formula": "Cd7ZnTe8", "space_group": "F-43m", "property": "lattice thermal conductivity", "of": {"temperature_K": 300}, "method": {"name": "the phonons' Boltzmann equation with three-phonon, four-phonon and isotope scattering, and wave-like tunnelling between branches, on forces from r²SCAN+rVV10", "program": "The DFT code, phono3py 4.13 and FourPhonon 1.3, with our own scripts for the force constants", "known_error": "Our test against measurement left out runs that failed such a check."}, "notes": ["The conductivity is the ordered model's. Scattering by disorder is left out, so the disordered alloy's may be several times lower, above all where it mixes unlike masses.", "This cell is nearly made up of copies of a smaller one, whose branches it folds together, so tunnelling's share isn't settled. In our test, on structures that a learned potential relaxed and with its forces, practically pure MgO, Si and AlN in cells of 16 to 64 atoms got 11 to 25% less conductivity than in their own cells, and up to 22% of it counted as tunnelling, against under 1%.", "Wavevectors q are in the reciprocal axes of the conventional cell.", "The values leave out spin–orbit coupling.", "The remaining notes are on the crystal's structure and ground state.", "Without spin–orbit coupling, a narrow gap in r²SCAN+rVV10 of a compound of Sb, Te, Hg or Tl can be too wide as well as too narrow.", "With spin–orbit coupling a gap in r²SCAN+rVV10 is usually too narrow, so it needn't be nearer the real one than the gap without."], "caution": "Some of these results are doubtful; see the notes after them.", "values": {"conductivity_W_per_m_K": null}, "structure": {"cell": {"a": 12.924}, "sites": [["Cd", "4a", 0, 0, 0], ["Cd", "24g", 0.0015, 0.25, 0.25], ["Zn", "4b", 0.5, 0.5, 0.5], ["Te", "16e", 0.3804, 0.3804, 0.3804], ["Te", "16e", 0.8749, 0.8749, 0.8749]], "relaxed_in": "r²SCAN+rVV10", "starting_structure": "an ordered model of a disordered alloy, made by putting other elements into a structure from the Materials Project or the Crystallography Open Database and relaxing it with the learned potential PET-OMat"}, "ground_state": {"method": "r²SCAN+rVV10", "program": "dft", "energy_above_hull_meV_per_atom": 7, "magnetic_order": "none"}, "notes_on_the_results": {"notes": ["The conductivity isn't settled, since the mesh of phonons is too coarse for it.", "The solution itself came to 4.16 W/(m K), as a mean over directions. That and the figures below may be far off, and count as no values. The force constants were fitted to the forces in 54 randomly displaced supercells, with Born charges found by perturbation theory with r²SCAN.", "The heat capacity is 1.20 MJ/(m³ K). In displacements as large as classical thermal motion's, the cubic forces are 24% of the harmonic ones. The strongest bonds set that figure, which says little of a loosely held atom. Over all the modes, most of which carry little heat, the phonons' widths are on average 2.4% of their frequencies. Four-phonon collisions make 31% of the scattering of those that carry the heat.", "Half of the heat is carried by phonons below 23 cm⁻¹, and nine tenths below 50, in a spectrum that reaches 173. Half is carried by free paths of over 150 nm, in modes that hold 0.64% of the heat capacity. Half is carried by phonons that are faster than 1.6 km/s, and half by those that live longer than 91 ps. These medians follow whichever modes still carry the heat, so more scattering can raise them.", "By frequency, in steps of 10 cm⁻¹ from zero, the shares of the heat are 9, 21, 41, 14, 6, 3, 1 and 1%, with 5% above 80. By branch, counted from the lowest at each wavevector, the first 6 carry 22, 22, 26, 3, 0 and 1%, and the other 42 together 25%.", "These are the 8 modes with the largest shares of the heat on this mesh of 343 wavevectors, each with its number of equivalent wavevectors, its frequency, speed and lifetime, and their joint share: branch 3 at q = (1/7, 1/7, 1/7), ×8, 23 cm⁻¹, 3.5 km/s, 150 ps, 15.0%; branch 3 at q = (2/7, 0, 0), ×6, 23 cm⁻¹, 3.0 km/s, 170 ps, 9.2%; branch 9 at q = (2/7, 2/7, 0), ×12, 34 cm⁻¹, 3.0 km/s, 55 ps, 4.6%; branch 2 at q = (1/7, 1/7, 1/7), ×8, 9 cm⁻¹, 1.3 km/s, 310 ps, 4.4%; branch 1 at q = (1/7, 1/7, 1/7), ×8, 9 cm⁻¹, 1.3 km/s, 310 ps, 4.4%; branch 2 at q = (3/7, 1/7, 1/7), ×24, 19 cm⁻¹, 1.5 km/s, 95 ps, 3.9%; branch 1 at q = (3/7, 1/7, 1/7), ×24, 19 cm⁻¹, 1.4 km/s, 100 ps, 3.5%; branch 1 at q = (2/7, 0, 0), ×6, 12 cm⁻¹, 1.6 km/s, 210 ps, 3.3%. The modes nearest Γ also stand for the longer waves that the mesh misses, so their shares, and those of the lowest frequencies, depend on the mesh. The four-phonon rates are sampled at random, so the lifetime and share of a mode that is scattered mostly that way can be far off.", "It would be 51% higher without four-phonon scattering, 2% higher with one isotope of each element, and the same by relaxation times, which treat every collision as resisting the flow. Tunnelling between modes gives 5% of it, or 0.23 W/(m K), which is left out of the shares of the heat above. Tunnelling isn't calculated again for any figure in grains, with one isotope or without four-phonon scattering. Our own correction for the longest sound waves, which phono3py's mesh samples poorly, gives 17% of the conductivity. In grains of 100 nm, whose walls scatter every phonon, it is 1.95 W/(m K), or 47% as much.", "A separate calculation of its harmonic spectrum, by frozen waves, found no imaginary mode at its own wavevectors.", "The remaining notes are on the crystal's structure and ground state.", "The ground state's band edges weren't searched for again with spin–orbit coupling, so its gap with that may be too wide."]}, "run_times": {"this_property": ["Drawing of randomly displaced supercells: 2 s on 4 vCPUs (AMD EPYC).", "r²SCAN+rVV10 single point, 58 runs: from 11 s (48 atoms, 4 k-points) to 88 s (80 atoms, 9 k-points) on 16 vCPUs, summing to 24 min.", "r²SCAN DFPT permittivity and Born charges with their ground state (16 atoms, 4×4×4 k-mesh, 4×4×4 k-mesh for the density and further k-points of its own for the field's response): 60 s on 16 vCPUs (AMD EPYC).", "phono3py and FourPhonon, phonon Boltzmann transport with three-phonon scattering and randomly sampled four-phonon processes, after a fit of force constants to given forces (16 atoms, 343 three-phonon q-points): 41 s on 16 vCPUs (AMD EPYC).", "Together these used 7.0 vCPU-hours."]}}